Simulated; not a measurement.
{"formula": "Sc3Pd12Ga", "space_group": "P4/mmm", "property": "Bader charges", "method": {"name": "r²SCAN, with Bader's analysis of the density", "program": "our DFT code", "known_error": "In our tests on over 100 crystals, our DFT code's and VASP's mean charges of an element differed by 0.01 e in the median, and by about 0.3 e at most, in perchlorates, where our DFT code's match a calculation with all the electrons."}, "notes": ["Sites are numbered by element in the order of the structure's list, and are given only where an element's atoms differ by 0.05 e or more.", "A Bader charge is not an oxidation state: in a salt it's usually smaller, and in an alloy it also counts how the atoms share the space.", "Our own script averages the atoms' charges, and gives any maximum of the density on a bond between two like atoms of a non-metal or metalloid to those atoms.", "Electrons between the atoms, as in an electride, count as an atom's unless the density has a maximum there."], "values": {"mean_charges_e": {"Sc": 1.66, "Pd": -0.47, "Ga": 0.67}, "charges_of_unlike_sites_e": {"Pd1": -0.55, "Pd2": -0.22, "Pd3": -0.54, "Pd4": -0.55, "Pd5": -0.4}, "mean_basin_volumes_Å3": {"Sc": 9.9, "Pd": 17.1, "Ga": 12.1}}, "structure": {"cell": {"a": 3.964, "c": 15.714}, "sites": [["Sc", "1a", 0, 0, 0], ["Sc", "2g", 0, 0, 0.254], ["Pd", "1c", 0.5, 0.5, 0], ["Pd", "1d", 0.5, 0.5, 0.5], ["Pd", "2h", 0.5, 0.5, 0.2534], ["Pd", "4i", 0, 0.5, 0.1266], ["Pd", "4i", 0, 0.5, 0.3804], ["Ga", "1b", 0, 0, 0.5]], "relaxed_in": "r²SCAN", "starting_structure": "a calculated one from the Alexandria database"}, "ground_state": {"method": "r²SCAN", "program": "our DFT code", "energy_above_hull_meV_per_atom": 11, "magnetic_order": "none"}, "run_times": {"this_property": ["Our DFT code, r²SCAN single point with Bader charges (16 atoms, 864 k-points): 27 s on 16 vCPUs (Intel Xeon)."]}}